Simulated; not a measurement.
{"material": "amorphous SiO₂/largely crystalline HfO₂ with an oxide layer of 75% Gd and 25% Be", "family": "dipole layers between amorphous silica and largely crystalline hafnia", "design": {"dopant": "Be", "codopant": "Gd", "share": 75}, "added_cations_1e14_per_cm2": {"Be": 1.81, "Gd": 5.44}, "method": "Learned potentials made this structure. NEP89 quenched the two films, and PET-MAD relaxed them, and then, with every mass set to 25 u, melted the middle of the stack at 5000 K, held it at 3200 K for 4.5 ps, cooled it to 1400 K in 9 ps and then to 100 K, and relaxed it. r²SCAN in VASP at 420 eV (PAW, Γ point, dipole correction) then relaxed it for up to 12 steps, towards 0.12 eV/Å. Atoms tagged 0 stayed where the potentials put them, and those tagged 2 moved as one body. A threshold shift is the vacuum step of a blank, which is the same stack with a layer of HfO₂, less this stack's. The learned potential is poor for open 4f shells, so it melted Y in place of Gd, and only the DFT relaxation tells the two apart. There Gd is trivalent, with its 4f electrons held in the core, so their levels are left out of the gap. Our DFT code has no PAW file of Eu, Gd or Yb with 4f in the core, so VASP calculated these cells. The undoped ones are our DFT code's.", "check_against_measurements": "This method missed its check: for six elements, differences between mean shifts were 0.32 V off, where 0.25 was allowed and predicting no change gives 0.44. That supports a large change's direction, and not its size. The other quantities are unchecked. No measured shift was compared for Be. Measured with Gd alone, in other stacks: about −0.35 V from a cap of unknown dose, though +0.11 V without the gate's silicon overlayer (Caraveo-Frescas et al., Applied Physics Letters, 2012).", "limits": "There is no silicon channel, gate metal or fixed charge, and the layer was put at the interface by hand. The potentials have no explicit long-range electrostatics. PET-MAD's energies favour large dipoles more than r²SCAN's do, so it probably exaggerates differences between layers. The slab's free faces can set its gap. The melt's height is fixed by an assumed volume for each oxide, which the added thickness mostly repeats.", "note": "This is one small glass. Its step scatters from glass to glass by 0.6 to 1.2 V, depending on the layer, so only the mean of many is a prediction. A state's shares are of its weight inside VASP's PAW spheres, and another division would give other shares.", "zero_of_the_shifts": "The blank only adds HfO₂ to HfO₂, which should shift nothing, yet its vacuum step lies 0.26 ± 0.05 V from that of the stack with no layer, for an unknown cause. So the zero of these shifts is unsure by about that much, and those from the blank were mostly more negative than the measured ones.", "threshold_shift_of_all_cells_V": {"mean": -0.339, "standard_error": 0.062, "cells": 125, "mean_from_the_stack_with_no_layer": -0.072}, "r2SCAN": {"vacuum_step_hafnia_less_silica_eV": 0.069, "slab_gap_eV": 4.288, "highest_filled_state_shares": {"O": 0.95, "Si": 0.0, "Hf": 0.05, "Gd": 0.0, "Be": 0.0}, "lowest_empty_state_shares": {"O": 0.59, "Si": 0.34, "Hf": 0.01, "Gd": 0.07, "Be": 0.0}, "threshold_shift_V": -1.434, "largest_force_left_eV_per_angstrom": 0.096, "dopants": {"Be": {"effective_coordination_number": 3.73, "oxygen_bond_angstrom": 1.624, "share_of_its_oxygens_on_Si": 0.62, "share_of_its_oxygens_on_Hf": 0.5}, "Gd": {"effective_coordination_number": 5.25, "oxygen_bond_angstrom": 2.286, "share_of_its_oxygens_on_Si": 0.42, "share_of_its_oxygens_on_Hf": 0.62}}, "Si_O_Si_bridges": 41, "oxygens_on_one_Si": 13, "O_O_bonds": 0}, "structure_from_the_learned_potentials": {"cell_angstrom": [10.5, 10.5, 29.0], "elements": "O O O O O Si Si O Si Si Si Si O O O O O O Si O O O Si O Si Si O Si Si O O O O O O Si O O O O Si O O O O Si Si Si O O O Si Si Si O O O O O O O Si O O O Si O O Si Si O O Hf O O O Hf Hf O O O O Hf O O Hf O O Hf O Hf O O O Hf O O O O O Hf Hf O O O O O O O Hf O O O O O O O Hf Hf Hf Hf O O O O O Hf O O Hf Hf O O Hf Hf O O Hf Hf O Hf Hf O O O Gd Be Gd O Be O O O O Gd O Gd Gd O O Gd O O", "tags": "0001110111010010110000111011001110100011000101001010110000100111100011111221121121211121112222111222211222222112111211222111222222121121121112211111111111111111111", "positions_angstrom": [[0.65, 7.372, 8.815], [7.923, 1.244, 9.044], [8.606, 9.774, 6.031], [2.042, 3.022, 13.087], [2.952, 9.519, 10.637], [8.125, 6.533, 10.086], [7.054, 9.508, 6.473], [7.004, 6.125, 11.168], [8.332, 2.76, 9.334], [6.237, 4.684, 11.21], [3.577, 5.791, 7.406], [6.688, 6.401, 14.897], [9.646, 9.429, 8.338], [1.666, 3.479, 5.479], [8.872, 7.926, 10.311], [0.365, 2.667, 7.577], [7.087, 9.045, 13.849], [3.988, 7.16, 10.713], [6.63, 6.561, 7.209], [2.725, 1.775, 7.1], [2.504, 6.864, 6.806], [7.392, 6.573, 8.653], [2.577, 1.523, 12.739], [1.545, 1.047, 11.578], [6.875, 0.129, 14.122], [6.426, 0.661, 8.781], [5.672, 0.616, 10.188], [9.183, 4.092, 11.212], [10.016, 9.482, 6.77], [9.395, 3.806, 5.706], [9.682, 2.868, 10.238], [9.312, 5.423, 10.296], [5.037, 9.418, 12.086], [0.58, 0.2, 6.587], [6.647, 0.926, 12.684], [1.262, 1.297, 7.59], [8.175, 3.65, 8.019], [7.003, 2.709, 5.78], [7.469, 3.614, 10.61], [4.986, 4.748, 10.187], [0.353, 3.848, 6.43], [1.536, 0.612, 9.019], [5.041, 6.431, 7.497], [4.104, 1.495, 12.106], [3.737, 4.37, 6.66], [3.735, 8.492, 11.609], [5.783, 1.675, 6.089], [3.136, 2.977, 6.095], [5.391, 0.118, 14.829], [4.432, 2.27, 5.362], [2.53, 0.58, 14.003], [7.929, 3.869, 6.432], [3.595, 5.611, 10.332], [1.616, 10.415, 10.464], [6.676, 9.743, 8.046], [6.801, 7.912, 6.304], [5.627, 1.62, 7.723], [6.175, 0.134, 5.647], [3.773, 4.647, 14.101], [0.434, 5.36, 7.047], [0.163, 8.031, 6.354], [10.17, 8.483, 9.53], [0.418, 9.347, 10.654], [5.87, 4.249, 12.659], [5.549, 6.781, 13.741], [0.928, 6.899, 7.26], [2.892, 5.455, 8.837], [7.207, 5.324, 6.322], [5.355, 0.526, 11.772], [2.472, 4.586, 13.147], [2.722, 5.056, 11.575], [3.204, 8.161, 13.11], [10.249, 2.335, 18.181], [1.531, 0.05, 21.625], [10.275, 8.155, 23.635], [6.719, 6.538, 19.952], [4.92, 8.624, 14.476], [3.278, 1.466, 22.109], [3.341, 6.538, 19.972], [3.304, 9.173, 19.669], [6.78, 0.097, 23.58], [10.291, 6.124, 19.847], [10.276, 6.715, 22.112], [5.038, 1.313, 18.148], [1.505, 1.125, 18.007], [8.342, 5.254, 19.525], [5.027, 7.83, 21.822], [6.459, 7.656, 15.936], [1.542, 10.22, 19.481], [6.859, 9.168, 19.646], [5.028, 9.303, 23.21], [8.539, 5.301, 21.626], [3.278, 0.097, 23.582], [8.524, 7.827, 21.824], [3.245, 2.471, 18.305], [3.224, 1.182, 19.967], [8.485, 8.926, 17.546], [6.774, 8.156, 23.638], [5.027, 2.581, 21.818], [6.779, 5.346, 23.581], [5.028, 4.052, 23.209], [1.726, 5.271, 19.502], [8.155, 0.489, 15.035], [10.28, 5.346, 23.586], [3.278, 5.348, 23.583], [3.278, 8.157, 23.636], [8.539, 0.05, 21.626], [1.53, 5.3, 21.626], [10.28, 0.095, 23.583], [6.715, 7.771, 18.119], [6.667, 4.009, 19.719], [8.528, 2.578, 21.823], [3.523, 8.139, 15.827], [1.637, 9.043, 17.724], [9.382, 4.144, 12.746], [1.527, 7.828, 21.825], [1.213, 3.681, 18.387], [3.376, 7.884, 18.045], [3.276, 6.717, 22.111], [6.775, 6.717, 22.112], [1.528, 9.302, 23.211], [3.081, 2.32, 16.306], [3.343, 3.993, 19.697], [10.224, 1.239, 19.94], [5.032, 0.054, 21.625], [10.28, 2.905, 23.633], [8.528, 9.301, 23.211], [6.776, 2.907, 23.635], [1.53, 2.578, 21.822], [1.53, 4.051, 23.21], [8.555, 10.254, 19.431], [3.28, 2.906, 23.635], [5.09, 9.077, 17.879], [4.999, 5.16, 19.432], [6.777, 1.468, 22.11], [8.296, 6.381, 17.908], [8.458, 1.095, 17.887], [8.531, 4.052, 23.21], [5.064, 10.33, 19.496], [6.856, 1.188, 19.976], [6.777, 2.499, 18.341], [10.279, 1.465, 22.109], [5.029, 5.302, 21.624], [7.079, 2.502, 16.32], [8.773, 3.637, 18.452], [1.644, 7.689, 14.77], [5.194, 5.156, 13.743], [8.795, 8.662, 15.303], [10.052, 2.141, 16.146], [8.387, 1.568, 16.183], [6.122, 4.93, 15.192], [10.378, 6.862, 15.811], [10.267, 9.154, 19.627], [1.841, 6.437, 17.894], [1.38, 0.728, 15.781], [0.346, 9.401, 14.996], [10.349, 7.565, 17.999], [9.831, 5.009, 14.749], [4.999, 3.735, 17.767], [8.227, 6.437, 14.448], [5.029, 3.044, 15.625], [5.013, 6.522, 17.965], [1.298, 5.512, 13.818]]}, "structure_after_r2SCAN": {"cell_angstrom": [10.5, 10.5, 29.0], "elements": "O O O O O Si Si O Si Si Si Si O O O O O O Si O O O Si O Si Si O Si Si O O O O O O Si O O O O Si O O O O Si Si Si O O O Si Si Si O O O O O O O Si O O O Si O O Si Si O O Hf O O O Hf Hf O O O O Hf O O Hf O O Hf O Hf O O O Hf O O O O O Hf Hf O O O O O O O Hf O O O O O O O Hf Hf Hf Hf O O O O O Hf O O Hf Hf O O Hf Hf O O Hf Hf O Hf Hf O O O Gd Be Gd O Be O O O O Gd O Gd Gd O O Gd O O", "tags": "0001110111010010110000111011001110100011000101001010110000100111100011111221121121211121112222111222211222222112111211222111222222121121121112211111111111111111111", "positions_angstrom": [[0.65, 7.372, 8.815], [7.923, 1.244, 9.044], [8.606, 9.774, 6.031], [2.112, 2.919, 13.117], [2.923, 9.443, 10.621], [8.11, 6.51, 10.099], [7.054, 9.508, 6.473], [6.984, 6.071, 11.158], [8.339, 2.755, 9.328], [6.226, 4.626, 11.189], [3.577, 5.791, 7.406], [6.736, 6.279, 14.796], [9.646, 9.429, 8.338], [1.666, 3.479, 5.479], [8.864, 7.904, 10.311], [0.365, 2.667, 7.577], [7.136, 8.938, 13.714], [3.994, 7.102, 10.701], [6.63, 6.561, 7.209], [2.725, 1.775, 7.1], [2.504, 6.864, 6.806], [7.392, 6.573, 8.653], [2.678, 1.465, 12.667], [1.605, 1.06, 11.521], [6.99, 0.023, 14.003], [6.426, 0.661, 8.781], [5.645, 0.578, 10.148], [9.21, 4.053, 11.201], [10.016, 9.482, 6.77], [9.395, 3.806, 5.706], [9.71, 2.866, 10.186], [9.308, 5.411, 10.321], [5.039, 9.386, 12.026], [0.58, 0.2, 6.587], [6.735, 0.848, 12.582], [1.262, 1.297, 7.59], [8.175, 3.65, 8.019], [7.003, 2.709, 5.78], [7.477, 3.582, 10.59], [4.989, 4.694, 10.144], [0.353, 3.848, 6.43], [1.536, 0.612, 9.019], [5.041, 6.431, 7.497], [4.195, 1.52, 12.04], [3.737, 4.37, 6.66], [3.739, 8.437, 11.597], [5.783, 1.675, 6.089], [3.136, 2.977, 6.095], [5.518, 0.057, 14.737], [4.432, 2.27, 5.362], [2.696, 0.41, 13.837], [7.929, 3.869, 6.432], [3.598, 5.556, 10.328], [1.622, 10.389, 10.451], [6.676, 9.743, 8.046], [6.801, 7.912, 6.304], [5.627, 1.62, 7.723], [6.175, 0.134, 5.647], [3.753, 4.667, 14.05], [0.434, 5.36, 7.047], [0.163, 8.031, 6.354], [10.156, 8.477, 9.535], [0.387, 9.369, 10.643], [5.831, 4.155, 12.619], [5.597, 6.704, 13.648], [0.928, 6.899, 7.26], [2.892, 5.455, 8.837], [7.207, 5.324, 6.322], [5.397, 0.481, 11.737], [2.46, 4.511, 13.116], [2.702, 4.962, 11.533], [3.257, 8.069, 13.094], [10.324, 2.152, 18.005], [1.613, -0.167, 21.401], [10.357, 7.938, 23.411], [6.803, 6.331, 19.763], [5.005, 8.538, 14.41], [3.36, 1.25, 21.885], [3.415, 6.328, 19.762], [3.388, 8.988, 19.501], [6.861, -0.12, 23.356], [10.377, 5.886, 19.645], [10.358, 6.498, 21.888], [5.117, 1.112, 17.929], [1.538, 0.897, 17.751], [8.414, 5.046, 19.326], [5.108, 7.613, 21.598], [6.549, 7.55, 15.819], [1.63, 10.026, 19.267], [6.941, 8.988, 19.49], [5.109, 9.086, 22.986], [8.62, 5.084, 21.402], [3.359, -0.119, 23.358], [8.606, 7.61, 21.6], [3.318, 2.281, 18.104], [3.281, 0.986, 19.734], [8.55, 8.756, 17.435], [6.855, 7.939, 23.414], [5.109, 2.364, 21.594], [6.861, 5.129, 23.357], [5.109, 3.836, 22.985], [1.818, 5.051, 19.29], [8.304, 0.376, 14.863], [10.362, 5.13, 23.361], [3.359, 5.131, 23.359], [3.36, 7.94, 23.412], [8.62, -0.167, 21.402], [1.612, 5.083, 21.402], [10.361, -0.122, 23.359], [6.799, 7.584, 17.988], [6.749, 3.809, 19.498], [8.61, 2.362, 21.599], [3.689, 7.974, 15.762], [1.736, 8.774, 17.582], [9.403, 4.001, 12.728], [1.609, 7.611, 21.601], [1.308, 3.449, 18.225], [3.479, 7.66, 17.929], [3.358, 6.501, 21.887], [6.857, 6.5, 21.888], [1.61, 9.086, 22.987], [3.12, 2.195, 16.117], [3.431, 3.792, 19.483], [10.305, 1.064, 19.735], [5.114, -0.163, 21.401], [10.361, 2.689, 23.409], [8.61, 9.085, 22.987], [6.858, 2.69, 23.41], [1.612, 2.361, 21.598], [1.612, 3.835, 22.986], [8.626, 10.078, 19.224], [3.362, 2.689, 23.411], [5.178, 8.866, 17.746], [5.086, 4.944, 19.232], [6.858, 1.252, 21.886], [8.337, 6.166, 17.712], [8.574, 0.927, 17.657], [8.613, 3.835, 22.986], [5.143, 10.142, 19.297], [6.943, 1.0, 19.747], [6.845, 2.311, 18.138], [10.361, 1.248, 21.885], [5.11, 5.086, 21.4], [7.177, 2.381, 16.128], [8.869, 3.444, 18.287], [1.744, 7.48, 14.835], [5.178, 5.105, 13.702], [8.879, 8.478, 15.166], [10.081, 2.189, 15.93], [8.49, 1.484, 15.988], [6.119, 4.838, 15.104], [10.372, 6.71, 15.73], [10.346, 9.011, 19.456], [1.965, 6.185, 17.658], [1.358, 0.702, 15.5], [0.45, 9.243, 14.88], [10.423, 7.37, 17.89], [9.825, 4.763, 14.798], [5.078, 3.517, 17.583], [8.264, 6.258, 14.323], [5.1, 2.847, 15.41], [5.116, 6.322, 17.798], [1.25, 5.376, 13.766]]}, "run_times": ["melt and quench of 2 cells with the learned potential PET-MAD, 64 runs (163 atoms): 2,070 to 7,181 s each on 4 vCPUs (AMD EPYC, Intel Xeon).", "r²SCAN relaxation in VASP, 127 runs (163 atoms): 736 to 7,932 s each on 16 vCPUs (AMD EPYC, Intel Xeon).", "HSE06 single point in VASP, 4 runs (163 atoms): 1,262 to 3,246 s each on 16 vCPUs (AMD EPYC)."]}